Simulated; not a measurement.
{"material": "Ti3Pt5", "space_group": "Ibam (72)", "method": "Plane-wave PAW DFT in our DFT code, on a perfect, fully ordered crystal, which may really be disordered, or stable only at another pressure or temperature. The main method, r²SCAN, relaxed it at 0 K within its space group, and searched its primitive cell for a lower electronic or magnetic state. Its Fermi surface is in r²SCAN, PBEsol, LAK (the meta-GGA of Lebeda, Aschebrock and Kümmel), HSE06 and r²SCAN with spin–orbit coupling, all from that structure and any moments, with no further search. Spin–orbit coupling is left out unless it's named. The interpolated bands were cut into sheets at a row of energies, for a thermal mean at 295 K, and Chambers's formula was summed over the electrons' semiclassical orbits on them, without magnetic breakdown. Except in any section on phonons, the scattering isn't calculated. Every state is assumed to have either the same mean free path λ or the same relaxation time, whose size then cancels from the weak-field Hall coefficient. In r²SCAN, PBEsol, LAK, HSE06 and r²SCAN with spin–orbit coupling the sheets are the program's coarser ones, since the run with the usual ones failed. The Hall tensors for assumed scattering in r²SCAN, PBEsol, LAK, HSE06 and r²SCAN with spin–orbit coupling, at 295 K, and any bands' parts of them, come instead from further runs, in which our own code summed the weak-field limit of Chambers's formula over the sheets' triangles, with no orbits. Those sheets were cut at the usual accuracy, though in LAK, HSE06 and r²SCAN with spin–orbit coupling without the program's optional refinement.", "definitions": "The Hall tensor R is that of E = (R B) × J, and is negative for electrons. Its mean is a third of its trace. The Hall density is 1/|eR|, from that mean, and counts the carriers only for a single round pocket. ρλ is the resistivity times an equal path, and its mean is that of the mean conductivity. The Hall mobility is the size of the mean R over the mean resistivity, so in an anisotropic metal it mixes directions. It's left out where the anisotropy is extreme, or puts it above the mobility for every choice of axes. The ballistic conductance is per area of the named plane. x lies along a, y in the plane of a and b, and z at right angles to both.", "tests": "Our tests, as shares of a Hall tensor's largest component (or of 0.5e-10 m³/C, if that is more), for assumed scattering: in the main method, finer meshes and sheets moved about 4,000 metals' tensors at 0 K by a median 0.3%, about one in 100 by over 10%, and the worst by 56%. Our own sum over the triangles stands in for the orbits where the usual sheets failed, where ρλ differs over tenfold between directions, or where the tensors at 0 and 295 K lie very far apart. In PBEsol, VASP with BoltzTraP2 repeated 131 cells of up to 8 atoms within a median 2.5% for equal paths and 5% for equal times, though a tenth were over about 20% off, and the worst 73%. The finer settings moved the mean transverse magnetoresistance at 100 T nm by a median 0.3% of itself and up to 20%, where it's over 0.001%. HSE06's k-mesh is twice as coarse as the others', and neither it nor the phonons' meshes were tested.", "lab_check": "Our Hall coefficients missed their lab check, which was fixed beforehand for equal paths. In 15 nonmagnetic compounds at room temperature, two of them silicides and none an aluminide, the main method's differed from the measured ones by a median 59%, with one sign wrong, and 5 of 14 elements' signs were wrong too. For equal times the compounds' differed by 57%, with no sign wrong. With the phonons' own scattering they differed by 39%, with no sign wrong, in the 14 that gave a value. Most of the measurements are of films or were read off figures, and three doubtful ones were left out. Other studies of three of our worst misses, which we looked for only afterwards, differ from those used by up to tenfold and lie nearer to ours, so these figures may overstate our errors up to twofold.", "series": ["The Pt–Ti system: Hall coefficients"], "doubts": ["Some of these results are doubtful; see the notes after them."], "with_the_phonons'_scattering": "Its phonons weren't calculated, so its stability is unchecked too.", "Hall_coefficient_at_295_K_for_assumed_scattering_1e-10_m3_C": {"r²SCAN": {"equal_mean_free_paths": {"field along a": 0.201, "field along b": 1.52, "field along c": 2.94, "mean": 1.55}, "equal_relaxation_times": {"field along a": 2.03, "field along b": 2.43, "field along c": 4.51, "mean": 2.99}}, "PBEsol": {"equal_mean_free_paths": {"field along a": 0.439, "field along b": 1.8, "field along c": 2.47, "mean": 1.57}, "equal_relaxation_times": {"field along a": 2.48, "field along b": 3.12, "field along c": 4.0, "mean": 3.2}}, "LAK": {"equal_mean_free_paths": {"field along a": -0.048, "field along b": 1.61, "field along c": 3.17, "mean": 1.58}, "equal_relaxation_times": {"field along a": 1.68, "field along b": 2.62, "field along c": 4.43, "mean": 2.91}}, "HSE06": {"equal_mean_free_paths": {"field along a": 0.288, "field along b": 1.42, "field along c": 5.28, "mean": 2.33}, "equal_relaxation_times": {"field along a": 1.67, "field along b": 1.69, "field along c": 5.46, "mean": 2.94}}, "r²SCAN with spin–orbit coupling": {"equal_mean_free_paths": {"field along a": 2.9, "field along b": -0.903, "field along c": 6.37, "mean": 2.79}, "equal_relaxation_times": {"field along a": 3.6, "field along b": -1.36, "field along c": 6.49, "mean": 2.91}}}, "its_mean_for_equal_paths": {"sign": "All 5 methods with a value have it positive, though they share that assumption.", "range_across_methods_1e-10_m3_C": 1.24, "as_percent_of_their_mean_size": 63.0}, "from_that_mean": {"r²SCAN": {"sign": "as of holes", "Hall_density_1e22_per_cm3": 4.02, "Hall_density_per_atom": 0.618, "Hall_mobility_for_each_nm_of_path_cm2_V_s": 0.75}, "PBEsol": {"sign": "as of holes", "Hall_density_1e22_per_cm3": 3.97, "Hall_density_per_atom": 0.611, "Hall_mobility_for_each_nm_of_path_cm2_V_s": 0.749}, "LAK": {"sign": "as of holes", "Hall_density_1e22_per_cm3": 3.95, "Hall_density_per_atom": 0.607, "Hall_mobility_for_each_nm_of_path_cm2_V_s": 0.759}, "HSE06": {"sign": "as of holes", "Hall_density_1e22_per_cm3": 2.68, "Hall_density_per_atom": 0.412, "Hall_mobility_for_each_nm_of_path_cm2_V_s": 1.11}, "r²SCAN with spin–orbit coupling": {"sign": "as of holes", "Hall_density_1e22_per_cm3": 2.24, "Hall_density_per_atom": 0.344, "Hall_mobility_for_each_nm_of_path_cm2_V_s": 1.14}}, "by_band_in_r²SCAN_for_equal_paths": {"about": "The bands near the Fermi level, upwards in energy, but for those with next to no part. Two that a screw axis sticks together on a face of the zone count as one.", "bands": [{"percent_of_the_conductivity": 0.0, "part_of_the_mean_Hall_coefficient_1e-10_m3_C": 0.017}, {"percent_of_the_conductivity": 11.3, "part_of_the_mean_Hall_coefficient_1e-10_m3_C": 1.77}, {"percent_of_the_conductivity": 42.3, "part_of_the_mean_Hall_coefficient_1e-10_m3_C": 2.06}, {"percent_of_the_conductivity": 33.4, "part_of_the_mean_Hall_coefficient_1e-10_m3_C": -0.796}, {"percent_of_the_conductivity": 13.0, "part_of_the_mean_Hall_coefficient_1e-10_m3_C": -1.5}]}, "magnetoresistance": {"about": "The rise of the resistivity in a field, in % and to no finer than 0.001, for equal paths. It depends only on the field times the path. A mean is over fields and currents along x, y and z. These values have no lab check.", "transverse_mean": {"r²SCAN": {"100 T nm": 2.4, "1000 T nm": 56.0}, "PBEsol": {"100 T nm": 2.6, "1000 T nm": 60.0}, "LAK": {"100 T nm": 2.4, "1000 T nm": 56.0}, "HSE06": {"100 T nm": 2.3, "1000 T nm": 51.0}, "r²SCAN with spin–orbit coupling": {"100 T nm": 1.7, "1000 T nm": 51.0}}, "longitudinal_mean": {"r²SCAN": {"100 T nm": 1.3, "1000 T nm": 21.0}, "PBEsol": {"100 T nm": 1.3, "1000 T nm": 22.0}, "LAK": {"100 T nm": 1.3, "1000 T nm": 20.0}, "HSE06": {"100 T nm": 1.3, "1000 T nm": 18.0}, "r²SCAN with spin–orbit coupling": {"100 T nm": 0.77, "1000 T nm": 15.0}}, "in_r²SCAN_at_100_T_nm": {"field along x": {"current along x": 0.77, "current along y": 2.6, "current along z": 2.1}, "field along y": {"current along x": 1.7, "current along y": 1.8, "current along z": 4.0}, "field along z": {"current along x": 1.1, "current along y": 3.1, "current along z": 1.3}}}, "Fermi_surface": {"r²SCAN": {"rho_lambda_1e-16_ohm_m2": {"along a": 16.6, "along b": 27.5, "along c": 20.6, "mean": 20.7}, "mean_speed_1e5_m_s": 2.83, "ballistic_conductance_1e15_S_m2": {"(001)": 0.358, "(100)": 0.416, "(010)": 0.296, "(110)": 0.399, "(101)": 0.4, "(011)": 0.35, "(111)": 0.387}}, "PBEsol": {"rho_lambda_1e-16_ohm_m2": {"along a": 16.9, "along b": 29.3, "along c": 20.1, "mean": 21.0}, "mean_speed_1e5_m_s": 2.63, "ballistic_conductance_1e15_S_m2": {"(001)": 0.362, "(100)": 0.41, "(010)": 0.285, "(110)": 0.392, "(101)": 0.397, "(011)": 0.347, "(111)": 0.382}}, "LAK": {"rho_lambda_1e-16_ohm_m2": {"along a": 16.9, "along b": 26.9, "along c": 20.9, "mean": 20.8}, "mean_speed_1e5_m_s": 2.9, "ballistic_conductance_1e15_S_m2": {"(001)": 0.354, "(100)": 0.411, "(010)": 0.3, "(110)": 0.395, "(101)": 0.394, "(011)": 0.348, "(111)": 0.382}}, "HSE06": {"rho_lambda_1e-16_ohm_m2": {"along a": 16.9, "along b": 24.2, "along c": 23.4, "mean": 21.0}, "mean_speed_1e5_m_s": 3.58, "ballistic_conductance_1e15_S_m2": {"(001)": 0.328, "(100)": 0.41, "(010)": 0.316, "(110)": 0.398, "(101)": 0.387, "(011)": 0.339, "(111)": 0.379}}, "r²SCAN with spin–orbit coupling": {"rho_lambda_1e-16_ohm_m2": {"along a": 18.5, "along b": 34.1, "along c": 25.7, "mean": 24.5}, "mean_speed_1e5_m_s": 2.33, "ballistic_conductance_1e15_S_m2": {"(001)": 0.296, "(100)": 0.366, "(010)": 0.239, "(110)": 0.349, "(101)": 0.342, "(011)": 0.288, "(111)": 0.332}}}, "at_0_K": {"Hall_coefficient_1e-10_m3_C": {"r²SCAN": {"equal_mean_free_paths": {"field along a": 0.758, "field along b": 2.46, "field along c": 3.57, "mean": 2.26}, "equal_relaxation_times": {"field along a": 2.6, "field along b": 2.87, "field along c": 5.0, "mean": 3.49}}}, "largest_change_of_a_component_with_finer_meshes_and_sheets_in_r²SCAN": {"equal_mean_free_paths": {"1e-10_m3_C": 0.009, "percent_of_the_largest_component": 0.2}, "equal_relaxation_times": {"1e-10_m3_C": 0.007, "percent_of_the_largest_component": 0.1}}}, "copper_calculated_likewise": {"Hall_coefficient_at_295_K_1e-10_m3_C": {"with_the_phonons'_scattering": {"r²SCAN": -0.399, "PBEsol": -0.389, "RPBE": -0.477}, "equal_mean_free_paths": {"r²SCAN": -0.357, "PBEsol": -0.358, "LAK": -0.35, "HSE06": -0.375}, "equal_relaxation_times": {"r²SCAN": -0.452, "PBEsol": -0.453, "LAK": -0.444, "HSE06": -0.472}}, "transverse_magnetoresistance_at_100_T_nm_percent": {"r²SCAN": 0.027, "PBEsol": 0.027, "LAK": 0.027, "HSE06": 0.028}}, "structure_in_r²SCAN": {"conventional_cell": {"lengths_A": [5.4499, 10.9844, 8.2226], "angles_deg": [90.0, 90.0, 90.0]}, "primitive_vectors_A": [[-2.725, 5.4922, 4.1113], [2.725, -5.4922, 4.1113], [2.725, 5.4922, -4.1113]], "fractional_sites": [["Ti", 0.25, 0.25, 0.0], ["Ti", 0.75, 0.75, 0.0], ["Ti", 0.3544, 0.2079, 0.5623], ["Ti", 0.6456, 0.7921, 0.4377], ["Ti", 0.8544, 0.2921, 0.1465], ["Ti", 0.1456, 0.7079, 0.8535], ["Pt", 0.25, 0.75, 0.5], ["Pt", 0.75, 0.25, 0.5], ["Pt", 0.493, 0.25, 0.243], ["Pt", 0.007, 0.25, 0.757], ["Pt", 0.507, 0.75, 0.757], ["Pt", 0.993, 0.75, 0.243], ["Pt", 0.1029, 0.2111, 0.314], ["Pt", 0.8971, 0.7889, 0.686], ["Pt", 0.6029, 0.2889, 0.8918], ["Pt", 0.3971, 0.7111, 0.1082]]}, "notes_on_the_results": {"doubts": ["In HSE06 the program warned of a possible lower state, with a gap or unpaired spins, though true metals can get that warning too. None was searched for."]}, "run_times": ["relaxation of the crystal in our DFT code, with no result as it ran out of memory: 1,371 s on 32 vCPUs (Intel Xeon).", "relaxation of the crystal in our DFT code, with no result as it ran out of memory: 2,119 s on 60 vCPUs (Intel Xeon).", "r²SCAN relaxation of the crystal, with a search for lower electronic states, in our DFT code (16 atoms): 138 s on 32 vCPUs (AMD EPYC).", "r²SCAN Fermi sheets at 295 K, with their orbits in a magnetic field, in our DFT code, in which at least one calculation stopped for want of memory: 379 s on 16 vCPUs (Intel Xeon).", "r²SCAN Fermi sheets at 295 K, with their orbits in a magnetic field, in our DFT code (16 atoms): 110 s on 16 vCPUs (AMD EPYC).", "r²SCAN Fermi sheets at 0 K, with their orbits in a magnetic field, in our DFT code, 2 runs (16 atoms): 104 to 235 s each on 16 vCPUs (AMD EPYC).", "PBEsol Fermi sheets at 295 K, with their orbits in a magnetic field, in our DFT code, in which at least one calculation stopped for want of memory: 337 s on 16 vCPUs (Intel Xeon).", "PBEsol Fermi sheets at 295 K, with their orbits in a magnetic field, in our DFT code (16 atoms): 223 s on 16 vCPUs (Intel Xeon).", "LAK Fermi sheets at 295 K, with their orbits in a magnetic field, in our DFT code, in which at least one calculation stopped for want of memory: 681 s on 16 vCPUs (Intel Xeon).", "LAK Fermi sheets at 295 K, with their orbits in a magnetic field, in our DFT code (16 atoms): 213 s on 16 vCPUs (Intel Xeon).", "HSE06 Fermi sheets at 295 K, with their orbits in a magnetic field, in our DFT code, in which at least one calculation stopped for want of memory: 460 s on 16 vCPUs (AMD EPYC).", "HSE06 Fermi sheets at 295 K, with their orbits in a magnetic field, in our DFT code (16 atoms): 129 s on 16 vCPUs (AMD EPYC).", "r²SCAN with spin–orbit coupling Fermi sheets at 295 K, with their orbits in a magnetic field, in our DFT code, in which at least one calculation stopped for want of memory, 2 runs: 215 to 281 s each on 16 vCPUs (AMD EPYC).", "r²SCAN with spin–orbit coupling Fermi sheets at 295 K, with their orbits in a magnetic field, in our DFT code (16 atoms): 396 s on 32 vCPUs (Intel Xeon).", "r²SCAN Fermi sheets at 295 K, for the sum over their triangles, in our DFT code (16 atoms): 620 s on 16 vCPUs (AMD EPYC).", "PBEsol Fermi sheets at 295 K, for the sum over their triangles, in our DFT code, 2 runs (16 atoms): 73 to 380 s each on 16 vCPUs (AMD EPYC).", "LAK Fermi sheets at 295 K, for the sum over their triangles, in our DFT code (16 atoms): 92 s on 16 vCPUs (AMD EPYC).", "HSE06 Fermi sheets at 295 K, for the sum over their triangles, in our DFT code (16 atoms): 270 s on 16 vCPUs (AMD EPYC).", "r²SCAN with spin–orbit coupling Fermi sheets at 295 K, for the sum over their triangles, in our DFT code, in which at least one calculation stopped for want of memory: 368 s on 16 vCPUs (Intel Xeon).", "r²SCAN with spin–orbit coupling Fermi sheets at 295 K, for the sum over their triangles, in our DFT code (16 atoms): 321 s on 32 vCPUs (Intel Xeon)."]}